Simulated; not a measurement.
{"film": "amorphous In₂O₃", "defect": "an oxygen vacancy", "method": "Plane-wave PAW DFT in VASP 6.6.1, with the potentials In_d, Ga_d_GW, Zn, O and H, at 450 eV, in a periodic amorphous cell of about 72 metal atoms, made self-consistent at the one k-point (¼, ¼, ¼). Each run begins with a rough one in PBEsol, which in a charged cell gives a BRMIX warning, as it starts from neutral atoms. Every run is a single point at a structure that r²SCAN relaxed in our DFT code, in a cell that a learned potential had quenched. A defect's structure is a minimum from a search about one site. It needn't be the lowest there, nor its charge the stable one. The cell has one defect for about 100 O, and a uniform background cancels any charge. Its O are matched to the perfect film's by the least movement, which also names any vacant site, and a distance from the defect is from the nearest of that site and its H. The O K edge is the absorption of X-rays by one O's 1s electron, in the dipole approximation, as the mean of three polarisations. The cell is made self-consistent, without spin, with a whole 1s electron or half of one taken from that O and from the cell, in the meta-GGA r²SCAN or LAK. With that density held, the empty levels are found at four special k-points. A line's energy is its level, plus the cost in total energy of the whole hole in the same functional, plus one constant for each method, which puts crystalline ZnO's highest peak at 537.6 eV, the median of seven published spectra, which span 1.1 eV. Lines are Gaussians, 1 eV wide at half height, and there are no vibrations or excitations of a second electron. Everything is for 528 to 548 eV. The edge is where the cross-section first reaches 0.25 Mb, the mean energy is weighted by it, and a peak is a maximum that stands out by 3% of the highest. An initial-state shift is the depth of r²SCAN's 1s level with no hole, less the mean in the perfect cell. For that, the levels of the half of the atoms that lie furthest from the defect are aligned with the perfect cell's. The O is the hydroxyl's, or at a vacancy the one within 4 Å whose level the vacancy changes most, up or down. It's compared with the O at the same site of the perfect film. A film's spectrum would be the mean over all its O. The initial-state shifts aren't corrected for the charged defect's periodic images or background. In, Ga and Zn count as bonded to O within 2.65, 2.35 and 2.5 Å, and to H within 2.45, 2.2 and 2.25, and H to O within 1.3.", "film's_making": "The film is modelled by 7 cubic, periodic and stoichiometric cells of 180 atoms, with no surface and no hydrogen of their own. A learned potential cooled each from a melt, at 30 K/ps from 1,900 to 700 K, at no pressure. Most compositions were cooled more slowly, but those like this one then tend to crystallise. 5 more of this film's cells were dropped for beginning to crystallise. r²SCAN relaxed the cells to zero pressure, though a cube keeps a shear stress of about 1 GPa, and aged them: it put a vacancy (neutral, and +2) or a proton at each O, or a hydride beside each metal atom, relaxed, undid that and relaxed again, and kept any form that was over 0.04 eV lower with no O–O or metal–metal bond. A wider search can still find lower ones. A sputtered or ALD film isn't made so, and its structure may differ.", "known_errors": "At three sites in r²SCAN with a whole hole, a 3×3×3 mesh in place of the four k-points changed the cross-section by 1% on average, and moved the edge and peaks by at most 0.1 eV, though a faint peak can come or go. No larger cell was tried, and no second code has repeated a spectrum.", "lab_check": "Six measured peaks of crystalline β-Ga₂O₃, In₂O₃ and Mg(OH)₂ were compared with our nearest ones. On the scale that we had fixed beforehand, from the highest peaks of ZnO and MgO, r²SCAN's with a whole hole were 1.0 eV off on average, or 30% of the peaks' spacing, which misses our bar of 15%. That matched different peaks of MgO, so after seeing the spectra we set the scale here on ZnO alone. On it the miss is 0.5 eV (15%) with a whole hole in either functional, which is no fresh test. Half a hole does as well on the oxides, but gives no separate first peak in the hydroxide. The heights weren't checked, and we found no measured spectrum of a film like these or of a defect.", "series": "O K edges: oxygen vacancies in amorphous In₂O₃", "cell": {"name": "cell 1, site 115", "atoms_with_no_defect": "In72 O108", "side_Å": 13.46, "film's_density_g/cm³": 6.77}, "charge": "+2", "metals_about_the_vacant_site_in_the_perfect_film": "In3", "atoms_within_4_Å_of_the_defect_or_described_below,_by_their_numbers_in_this_cell,_xyz_in_Å": "the vacant site: 0.00 0.00 0.00; In 6: 1.54 1.36 0.64; O 157: 0.64 1.95 -1.16; O 173: 1.95 -0.55 1.64; In 37: -0.64 0.85 -2.41; In 50: 0.83 -2.37 1.04; O 91: -0.76 -3.13 -0.08; O 78: 0.21 2.95 1.31; O 106: -1.31 -0.98 -2.91; O 146: -0.51 -2.06 2.59; O 126: -2.20 1.98 -1.70; In 38: -1.42 1.85 2.50; O 129: 2.48 -2.37 -0.29; O 147: 0.13 0.98 3.42; O 138: 3.49 1.05 -0.13; O 166: -2.60 2.42 0.87; In 67: -1.06 3.50 -0.44", "about_this_form": ["The perfect film here is a lower form of the cell, to which the search for this defect led.", "The film doesn't go back once this defect is undone, so its changes include a lasting rearrangement."], "O": "atom 173", "is": "the most changed O within 4 Å", "neighbours_(and_how_many_O_each_metal_has)": "In at 2.16 Å (5 O), In at 2.20 Å (5 O), In at 2.22 Å (5 O), In at 2.28 Å (6 O)", "from_the_defect_Å": 2.6, "in_the_perfect_film": "In at 2.08 Å (5 O), In at 2.20 Å (6 O), In at 2.29 Å (5 O), In at 2.33 Å (6 O)", "moved_from_there_Å": 0.82, "initial-state_shift_in_r²SCAN_eV": 0.97, "of_which_the_change_from_the_perfect_film_eV": 0.66, "absorption_in_the_perfect_film": {"cross-section_in_Mb_at_every_0.5_eV_from_528_eV": {"r²SCAN, whole hole": "0.00 0.00 0.00 0.00 0.01 0.02 0.08 0.18 0.37 0.67 1.08 1.28 1.17 0.88 0.60 0.50 0.51 0.55 0.65 0.72 0.72 0.71 0.68 0.65 0.58 0.51 0.48 0.40 0.33 0.31 0.29 0.25 0.23 0.26 0.32 0.33 0.30 0.29 0.31 0.32 0.32", "r²SCAN, half a hole": "0.00 0.00 0.00 0.01 0.02 0.06 0.13 0.23 0.36 0.62 1.01 1.30 1.36 1.08 0.75 0.64 0.62 0.69 0.79 0.85 0.88 0.87 0.86 0.81 0.72 0.71 0.65 0.52 0.45 0.40 0.33 0.28 0.28 0.34 0.37 0.34 0.32 0.34 0.35 0.35 0.36", "LAK, whole hole": "0.00 0.00 0.00 0.00 0.01 0.03 0.08 0.19 0.38 0.67 1.05 1.23 1.16 0.88 0.61 0.49 0.48 0.52 0.62 0.69 0.69 0.68 0.64 0.62 0.56 0.51 0.46 0.40 0.33 0.30 0.28 0.25 0.24 0.28 0.33 0.33 0.29 0.28 0.30 0.31 0.31"}, "peaks_in_eV_(and_Mb)": {"r²SCAN, whole hole": "533.5 (1.28), 537.7 (0.72), 545.3 (0.34)", "r²SCAN, half a hole": "533.8 (1.38), 538.1 (0.88), 545.0 (0.37)", "LAK, whole hole": "533.6 (1.24), 537.7 (0.70), 545.2 (0.34)"}, "edge_eV": {"r²SCAN, whole hole": 531.71, "r²SCAN, half a hole": 531.62, "LAK, whole hole": 531.67}, "mean_energy_eV": {"r²SCAN, whole hole": 538.02, "r²SCAN, half a hole": 538.14, "LAK, whole hole": 538.02}}, "absorption_with_the_defect": {"cross-section_in_Mb_at_every_0.5_eV_from_528_eV": {"r²SCAN, whole hole": "0.00 0.00 0.00 0.00 0.01 0.05 0.15 0.43 0.81 0.98 1.02 1.05 0.92 0.71 0.50 0.36 0.32 0.40 0.54 0.57 0.55 0.56 0.53 0.51 0.53 0.58 0.62 0.64 0.57 0.50 0.49 0.46 0.41 0.40 0.40 0.37 0.33 0.33 0.34 0.34 0.33", "r²SCAN, half a hole": "0.00 0.00 0.00 0.00 0.03 0.09 0.24 0.47 0.74 1.00 1.29 1.33 1.11 0.86 0.61 0.41 0.41 0.55 0.62 0.62 0.65 0.65 0.63 0.60 0.62 0.67 0.76 0.76 0.67 0.63 0.60 0.54 0.50 0.50 0.46 0.41 0.39 0.40 0.40 0.38 0.35", "LAK, whole hole": "0.00 0.00 0.00 0.00 0.03 0.10 0.22 0.55 0.84 0.88 0.92 0.96 0.87 0.68 0.49 0.36 0.32 0.39 0.51 0.55 0.53 0.54 0.51 0.50 0.53 0.58 0.60 0.61 0.56 0.52 0.49 0.44 0.40 0.39 0.40 0.36 0.32 0.32 0.33 0.32 0.31"}, "peaks_in_eV_(and_Mb)": {"r²SCAN, whole hole": "533.3 (1.05), 537.3 (0.58), 541.4 (0.65)", "r²SCAN, half a hole": "533.3 (1.35), 538.3 (0.66), 541.2 (0.78)", "LAK, whole hole": "533.4 (0.96), 537.4 (0.55), 541.3 (0.61)"}, "edge_eV": {"r²SCAN, whole hole": 531.22, "r²SCAN, half a hole": 531.03, "LAK, whole hole": 531.06}, "mean_energy_eV": {"r²SCAN, whole hole": 538.36, "r²SCAN, half a hole": 538.39, "LAK, whole hole": 538.32}}, "change_from_the_perfect_film_eV": {"edge": {"r²SCAN, whole hole": -0.49, "r²SCAN, half a hole": -0.58, "LAK, whole hole": -0.62}, "mean energy": {"r²SCAN, whole hole": 0.34, "r²SCAN, half a hole": 0.25, "LAK, whole hole": 0.3}}, "run_times": ["r²SCAN ground state, with core levels and field gradients, in VASP, 2 runs (179 to 180 atoms): 645 to 730 s each on 16 vCPUs (AMD EPYC).", "r²SCAN single point with a core hole, and its absorption at that density, in VASP, 2 runs (179 to 180 atoms): 2,130 to 2,336 s each on 16 vCPUs (AMD EPYC, Intel Xeon).", "r²SCAN single point with half a core hole, and its absorption at that density, in VASP, 2 runs (179 to 180 atoms): 2,113 to 2,493 s each on 16 vCPUs (Intel Xeon).", "LAK single point with a core hole, and its absorption at that density, in VASP, 2 runs (179 to 180 atoms): 1,757 to 2,493 s each on 16 vCPUs (AMD EPYC, Intel Xeon).", "LAK ground state, with core levels and field gradients, in VASP, 2 runs (179 to 180 atoms): 680 to 821 s each on 16 vCPUs (AMD EPYC)."]}